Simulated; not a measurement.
{"title": "A matched pair for the selective deposition of Ru: Ru(EtCp)₂, with toluidine as the inhibitor, on Cu(111) and on SiOCH", "precursor": "Ru(EtCp)₂ [bis(ethylcyclopentadienyl)ruthenium]", "inhibitor": "toluidine [p-toluidine]", "series": ["Selective deposition: Ru(EtCp)₂ [bis(ethylcyclopentadienyl)ruthenium], after each inhibitor, on two surfaces. The first is bare Cu(111), and the second is methylated amorphous SiO₂ (a model of SiOCH), with 2.8 Si–CH₃ and 1.4 OH per nm²"], "method": "Plane-wave PAW DFT, on periodic slabs. Learned potentials quenched any glass and proposed the poses and paths, and r²SCAN+rVV10 refined the lowest, so it gives the structures, bond lengths and charges. The other functionals' energies are single points on those structures, with hybrids only where the slab has a gap. A lower pose or path may exist, and only a few sorts of first reaction were searched. On a layer those were up to three sorts at what is left of the surface, and one attack on the inhibitor.", "known_errors": "Such calculations failed our test of whether they predict a measured selectivity. A kinetic rule, which we fixed beforehand, turned their energies into a call of growth on one surface, on the other, or with no selectivity. It was right for 22 of 50 published cases (44%), where always saying “no selectivity” is right for 25. Of the 25 selective cases it got 6 and had 3 backwards, and it called 9 of the other 25 selective. Where all the functionals agreed it was right for 19 of 38. On 24 further cases it got 11, as does that same guess. This tests the slabs, the energies and that rule together, and says nothing of any one energy's accuracy. The simpler comparisons of rates that are given here weren't tested themselves, and neither they nor the methods' agreement should be read as a forecast of whether or where a film grows. Each surface is one small, ideal patch, which is taken to stay as it is. A rate is that of the most reactive site that was found, however scarce, so a face with few such sites can seem as reactive as one with many. Steps, grain boundaries, dirt, later reactions, the precursor's decomposition in the gas and the growth of nuclei are left out, so a ratio of first steps' rates isn't a film's selectivity. This method's transition states missed our check against measurements: r²SCAN+rVV10 put 18 of 19, mostly of small molecules on silicon and metals, lower against the gas than experiments do, and was off by 0.38 eV on average (76% of their mean size, or 3.7 decades in a rate at 250 °C), and rev-vdW-DF2 by 0.30 eV (59%). A second check judged r²SCAN+rVV10's mean errors by pass marks that we fixed beforehand. Its measurements are mostly of small molecules, and its desorptions mostly of weakly bound ones, near 200 K. The 55 free-energy barriers to desorption from metals were 22% off, mostly too high, which passes, but is no better than guessing one value for all (rev-vdW-DF2 was 30% off, mostly too low, and misses). Without Au and Ag r²SCAN+rVV10's error is 32%, which would miss. The 31 on bare oxides and graphite were 18% off, which passes (rev-vdW-DF2 was 29% off, and misses). The 20 prefactors of desorption were 1.5 decades off, mostly too high, which only just passes, but is no better than guessing one value for all. The 16 free-energy barriers to a first reaction on metals were 26% off, mostly too low, which misses (rev-vdW-DF2 was 26% off, mostly too low, and misses). The 14 free-energy barriers to a layer's decomposition on metals were 51% off, mostly too high, which misses, and is no better than guessing one value for all (rev-vdW-DF2 was 50% off, and misses). The worst was four times too high, in a perfect layer that left its fragments no free site, and 3 more layers gave no value. The 10 chances that a precursor reacts at a collision were 4.2 decades off, too high in 8, which misses, and is no better than guessing one value for all (rev-vdW-DF2 was 4.0 decades off, too high in 8, and misses). About half of those references are our estimates from the dose that saturates a face, whereas the calculation is for its best site. The 12 chances that H₂ or CH₄ reacts at a collision with a metal were 1.6 decades off, too high in 12, which passes (rev-vdW-DF2 was 1.0 decades off, too high in 10, and passes). The 43 full layers' densities were 27% off, which misses. On metals the outcome was right for 42 of 43 molecules that react on heating, and 18 of 27 that leave whole, which misses. Another 5 of its slowest cases hadn't ended. No rate was checked for a precursor of Mo, Ru or Hf, on a native oxide, or for any precursor on a layer. The SiOCH slab may not be in its lowest form. ", "definitions": "Energies are electronic ones, in eV, with no zero-point term. A binding energy, a top and a reaction energy count from the surface and the molecule apart, and are negative where they lie lower. A reaction's top is its highest saddle, or what stands in for one, and its products may lie higher still. Its barrier is that top above the whole molecule's bound state, as it's given. No barrier was searched between that state and the gas or a path's start, so the desorption barrier is taken as the binding's size. A reaction's values are those of the site where its path was followed, and its product may lie lower at another. A table of the fastest reaction's rates takes each method's own fastest at each temperature. But on a layer each reaction's way in from the gas was followed too, and gives the top where it's the harder step. A star marks what is bound to the surface, and ·H a molecule or ligand that has taken up a hydrogen.", "rates": {"about": "Rates are by transition-state theory, from each named method's energies on r²SCAN+rVV10's structures, with a value for each temperature. The spread is the range of the methods' logarithms. rev-vdW-DF2 and optB88-vdW are close kin, so their agreement shows little. Gases are ideal, with their translation, rigid rotation, symmetry number and spin. Calculated vibrations are r²SCAN+rVV10's harmonic ones, of the whole molecule and of the surface's light atoms that it engages. A small imaginary one counts as real, and any under 50 cm⁻¹ is raised to that. Estimated vibrations come from a rule of ours, which turns a gas's rigid motions into soft vibrations and is fitted to calculated ones, so their prefactors are only typical ones. On 919 calculated states, most of them outside that fit, it misses the free energy's thermal part by 12% on average (about 13-fold in a rate at 280 °C), and by far more with bulky ligands, so it's shifted to match a like calculated state where there is one. For a bulky precursor that is bonded or reacting on an insulator's layer, that shift instead comes from fits of ours to how tightly its structure is held, made on about 4,000 calculated states. With each face left out in turn, they miss those states' thermal part by 5% on average (about threefold in a rate at 250 °C). They're less sure in the most crowded states, and at a top that is no saddle. On a conductor's layer the same fits are used, and are less sure, since they were made on insulators. They're corrected there by half of their mean miss on the clean face, for that precursor or else for others. Every site is taken to cover 0.2 nm², to match the calculated one, to ignore its neighbours and to trap each molecule that strikes it while it's empty. Desorption follows from that by detailed balance. “At once” marks a constant over kT/h, about 10¹³ s⁻¹, where this theory fails and no spread is given. A reaction's rate is how fast an unreacted site is converted for good, if that were its only reaction. A product can fall back until its by-product leaves, or until a further step uses it up, which is assumed to take a second. Only the time that a site spends unreacted is counted, so a rate can exceed that step's. An H atom that splits off an arriving molecule on a metal is assumed not to return. The rate includes the wait for a molecule, so it can't exceed the collisions, and methods that all reach that limit may still differ on the barrier. Tunnelling, other conformers and a weakly bound molecule's free gliding are left out, so the spread isn't the whole error. These are single steps on an ideal face, and not rates of growth.", "celsius": [150, 250, 350], "pressures_Pa": {"precursor": 10, "inhibitor": 100}}, "surfaces": {"Cu(111)": {"is": "bare Cu(111)", "work_function_eV": {"r²SCAN+rVV10": 4.93}}, "SiOCH": {"is": "methylated amorphous SiO₂ (a model of SiOCH), with 2.8 Si–CH₃ and 1.4 OH per nm²", "note": "This is one patch of 1.5 nm² of one glass, whose sites differ from each other and from other patches'. It has strained small rings, and hollows about 5 Å deep. Its methyls are all on top, where a real low-k film also has them inside, and often pores.", "slab's_band_edges_from_the_vacuum_eV": {"r²SCAN+rVV10": {"highest_filled": -7.73, "lowest_empty": -1.43}, "HSE06-D3(BJ)": {"highest_filled": -8.57, "lowest_empty": -1.24}}}}, "precursor_on_the_clean_surfaces": {"Cu(111)": {"cell": "0.88 nm², 64 atoms before the gas, 4×4 k-points and 510 eV", "whole_molecule": {"held_by": "no bond or hydrogen bond, going by distances", "shortest_distances_Å": {"its H to the face's Cu": 2.29}, "bader_charge_of_the_bound_molecule_e": -0.06, "binding_energy_eV": {"r²SCAN+rVV10": -1.11, "rev-vdW-DF2": -0.88, "optB88-vdW": -1.16, "spread": "0.28 eV (25%)"}, "vibrations": "calculated", "desorption": {"log10_prefactor_per_second_at_250_C": 16.8, "log10_rate_constant_per_second": {"r²SCAN+rVV10": [4.1, 6.6, 8.2], "rev-vdW-DF2": [6.8, 8.8, 10.0], "optB88-vdW": [3.6, 6.1, 7.8], "spread": [3.2, 2.7, 2.2]}}}, "fastest_reaction_by_r²SCAN+rVV10_at_250_C": {"equation": "Ru(EtCp)₂ → C₁₄H₁₇Ru* + H*, by C–H scission", "doubts": ["Some of these results are doubtful; see the notes after them."], "sort": "scission of one of its C–H bonds", "lengths_at_its_top_Å": {"C–H, parting": 1.61}, "bader_charge_of_the_gas's_atoms_at_its_end_e": -0.65, "barrier_eV": {"r²SCAN+rVV10": 1.07, "rev-vdW-DF2": 1.22, "optB88-vdW": 1.33, "spread": "0.26 eV (24%)"}, "top_eV": {"r²SCAN+rVV10": -0.04, "rev-vdW-DF2": 0.34, "optB88-vdW": 0.17, "spread": "0.38 eV"}, "reaction_energy_eV": {"r²SCAN+rVV10": -1.02, "rev-vdW-DF2": -0.47, "optB88-vdW": -0.62, "spread": "0.55 eV (54%)"}, "vibrations": "calculated and estimated", "log10_prefactor_per_second_at_250_C": 12.4, "notes_on_the_results": {"doubts": ["By r²SCAN+rVV10 at 250 °C its H could return within a second, so its rate holds only if that H is carried off.", "On its path the molecule comes near its periodic image, so the values include that contact."]}}, "log10_rate_of_the_fastest_reaction_per_site_per_second": {"r²SCAN+rVV10": [1.4, 1.3, 1.0], "rev-vdW-DF2": [-2.8, -2.4, -2.1], "optB88-vdW": [-1.5, -0.8, -0.7], "spread": [4.2, 3.7, 3.1]}, "other_reactions": [{"equation": "Ru(EtCp)₂ → Ru(EtCp)* + EtCp*", "doubts": ["Its top is the highest structure on the lowest way through all that DFT's search calculated, and may be no true saddle.", "Some of these results are doubtful; see the notes after them."], "r²SCAN+rVV10": {"reaction_energy_eV": -0.8}, "notes_on_the_results": {"doubts": ["At 250 °C its product mostly falls back.", "On its path the molecule comes near its periodic image, so the values include that contact."]}}]}, "SiOCH": {"cell": "1.45 nm², 109 atoms before the gas, 1×1 k-points and 540 eV", "whole_molecule": {"held_by": "no bond or hydrogen bond, going by distances", "shortest_distances_Å": {"its C to the face's H": 2.1}, "bader_charge_of_the_bound_molecule_e": 0.03, "binding_energy_eV": {"r²SCAN+rVV10": -0.84, "rev-vdW-DF2": -0.77, "optB88-vdW": -1.1, "HSE06-D3(BJ)": -0.97, "ωB97M-V": -0.9, "spread": "0.33 eV (39%)"}, "vibrations": "calculated", "desorption": {"log10_prefactor_per_second_at_250_C": 17.3, "log10_rate_constant_per_second": {"r²SCAN+rVV10": [8.6, 10.3, 11.4], "rev-vdW-DF2": [9.3, 10.9, 11.9], "optB88-vdW": [5.5, 7.8, 9.3], "HSE06-D3(BJ)": [7.0, 9.0, 10.3], "ωB97M-V": [7.8, 9.6, 10.8], "spread": [3.8, 3.1, 2.6]}}}, "fastest_reaction_by_r²SCAN+rVV10_at_250_C": {"equation": "O–H* + Ru(EtCp)₂ → O–Ru(EtCp)* + EtCpH", "doubts": ["Some of these results are doubtful; see the notes after them."], "sort": "exchange of its EtCp with the face's O–H", "lengths_at_its_top_Å": {"O–H, parting": 1.24, "H–C, forming": 1.35, "Ru–O, forming": 2.17}, "barrier_eV": {"r²SCAN+rVV10": 2.02, "rev-vdW-DF2": 1.98, "optB88-vdW": 1.91, "HSE06-D3(BJ)": 2.21, "ωB97M-V": 2.35, "spread": "0.44 eV (22%)"}, "top_eV": {"r²SCAN+rVV10": 1.18, "rev-vdW-DF2": 1.2, "optB88-vdW": 0.81, "HSE06-D3(BJ)": 1.24, "ωB97M-V": 1.44, "spread": "0.63 eV (53%)"}, "reaction_energy_with_the_by_product_in_the_gas_eV": {"r²SCAN+rVV10": 1.98, "rev-vdW-DF2": 1.89, "optB88-vdW": 1.57, "HSE06-D3(BJ)": 1.96, "ωB97M-V": 2.02, "spread": "0.45 eV (23%)"}, "desorption_barrier_of_the_by_product_eV": {"r²SCAN+rVV10": 1.73, "rev-vdW-DF2": 1.62, "optB88-vdW": 1.71, "HSE06-D3(BJ)": 1.57, "ωB97M-V": 1.57, "spread": "0.16 eV (9%)"}, "vibrations": "calculated", "log10_prefactor_per_second_at_250_C": 12.2, "notes_on_the_results": {"doubts": ["A stretch of its way has no located saddle, and a higher one may lie there."]}}, "log10_rate_of_the_fastest_reaction_per_site_per_second": {"r²SCAN+rVV10": [-18.6, -14.5, -11.5], "rev-vdW-DF2": [-17.8, -13.6, -10.9], "optB88-vdW": [-13.9, -10.6, -8.3], "HSE06-D3(BJ)": [-18.7, -14.3, -11.4], "ωB97M-V": [-19.5, -15.1, -12.5], "spread": [5.6, 4.5, 4.2]}}}, "inhibitor_on_the_clean_surfaces": {"Cu(111)": {"cell": "0.88 nm², 64 atoms before the gas, 4×4 k-points and 510 eV", "whole_molecule": {"held_by": "1 bond between its N and the face's Cu", "shortest_distances_Å": {"its N to the face's Cu": 2.19}, "bader_charge_of_the_bound_molecule_e": 0.04, "binding_energy_eV": {"r²SCAN+rVV10": -1.32, "rev-vdW-DF2": -0.98, "optB88-vdW": -1.1, "spread": "0.34 eV (26%)"}, "vibrations": "calculated", "desorption": {"log10_prefactor_per_second_at_250_C": 17.8, "log10_rate_constant_per_second": {"r²SCAN+rVV10": [3.2, 6.0, 7.9], "rev-vdW-DF2": [7.3, 9.3, 10.7], "optB88-vdW": [5.8, 8.2, 9.7], "spread": [4.1, 3.3, 2.8]}}}, "fastest_reaction_by_r²SCAN+rVV10_at_250_C": {"equation": "toluidine → C₇H₈N* + H*, by C–H scission", "doubts": ["Some of these results are doubtful; see the notes after them."], "sort": "scission of one of its C–H bonds", "lengths_at_its_top_Å": {"C–H, parting": 1.84}, "bader_charge_of_the_gas's_atoms_at_its_end_e": -0.64, "barrier_eV": {"r²SCAN+rVV10": 1.32, "rev-vdW-DF2": 1.42, "optB88-vdW": 1.58, "spread": "0.26 eV (20%)"}, "top_eV": {"r²SCAN+rVV10": -0.01, "rev-vdW-DF2": 0.44, "optB88-vdW": 0.48, "spread": "0.49 eV"}, "vibrations": "calculated", "log10_prefactor_per_second_at_250_C": 12.8, "notes_on_the_results": {"doubts": ["By r²SCAN+rVV10 at 250 °C its H could return within a second, so its rate holds only if that H is carried off."]}}, "log10_rate_of_the_fastest_reaction_per_site_per_second": {"r²SCAN+rVV10": [-0.5, 1.2, 1.1], "rev-vdW-DF2": [-3.7, -3.0, -2.5], "optB88-vdW": [-4.2, -3.3, -2.7], "spread": [3.7, 4.5, 3.8]}, "other_reactions": [{"equation": "toluidine → C₇H₈N* + H*, by N–H scission", "doubts": ["Some of these results are doubtful; see the notes after them."], "notes_on_the_results": {"doubts": ["Its reaction energy is that of a lower form of the product, to which no way was calculated."]}}]}, "SiOCH": {"cell": "1.45 nm², 109 atoms before the gas, 1×1 k-points and 540 eV", "whole_molecule": {"held_by": "1 hydrogen bond between its N and the face's H and 1 hydrogen bond between its H and the face's O", "shortest_distances_Å": {"its N to the face's H": 1.91, "its H to the face's O": 2.29}, "bader_charge_of_the_bound_molecule_e": 0.06, "binding_energy_eV": {"r²SCAN+rVV10": -1.03, "rev-vdW-DF2": -1.0, "optB88-vdW": -1.27, "HSE06-D3(BJ)": -1.15, "ωB97M-V": -1.1, "spread": "0.27 eV (26%)"}, "vibrations": "calculated", "desorption": {"log10_prefactor_per_second_at_250_C": 18.3, "log10_rate_constant_per_second": {"r²SCAN+rVV10": [7.4, 9.5, 10.9], "rev-vdW-DF2": [7.7, 9.8, 11.1], "optB88-vdW": [4.5, 7.2, 9.0], "HSE06-D3(BJ)": [5.9, 8.3, 9.9], "ωB97M-V": [6.5, 8.8, 10.3], "spread": [3.2, 2.6, 2.1]}}}, "fastest_reaction_by_r²SCAN+rVV10_at_250_C": {"equation": "OH* + toluidine → C₇H₈N* + H₂O", "sort": "condensation of its N–H with the face's O–H group", "lengths_at_its_top_Å": {"N–H, parting": 1.29, "Si–O, parting": 1.95, "H–O, forming": 1.22, "Si–N, forming": 1.84}, "barrier_eV": {"r²SCAN+rVV10": 1.92, "rev-vdW-DF2": 1.91, "optB88-vdW": 2.0, "HSE06-D3(BJ)": 1.99, "ωB97M-V": 1.99, "spread": "0.09 eV (5%)"}, "top_eV": {"r²SCAN+rVV10": 0.89, "rev-vdW-DF2": 0.91, "optB88-vdW": 0.73, "HSE06-D3(BJ)": 0.84, "ωB97M-V": 0.89, "spread": "0.18 eV (20%)"}, "reaction_energy_with_the_by_product_in_the_gas_eV": {"r²SCAN+rVV10": 0.18, "rev-vdW-DF2": 0.18, "optB88-vdW": 0.01, "HSE06-D3(BJ)": 0.03, "ωB97M-V": 0.06, "spread": "0.17 eV (94%)"}, "desorption_barrier_of_the_by_product_eV": {"r²SCAN+rVV10": 0.35, "rev-vdW-DF2": 0.3, "optB88-vdW": 0.36, "HSE06-D3(BJ)": 0.32, "ωB97M-V": 0.33, "spread": "0.06 eV (17%)"}, "vibrations": "calculated", "log10_prefactor_per_second_at_250_C": 12.0}, "log10_rate_of_the_fastest_reaction_per_site_per_second": {"r²SCAN+rVV10": [-11.7, -9.7, -8.3], "rev-vdW-DF2": [-11.9, -9.9, -8.5], "optB88-vdW": [-10.8, -8.2, -7.1], "HSE06-D3(BJ)": [-11.2, -9.2, -7.9], "ωB97M-V": [-11.8, -9.7, -8.3], "spread": [1.1, 1.7, 1.4]}, "other_reactions": [{"equation": "toluidine → C₇H₈N* + H*, by N–H scission, opening one of the face's Si–O bonds", "notes_on_the_results": {"doubts": ["At 250 °C its product mostly falls back."]}}]}}, "inhibitor_layers": {"Cu(111)": {"height_Å": 6.7, "bonds_to_the_face": {"N–Cu": {"for_each_molecule": 2.0, "mean_Å": 2.02}}, "share_of_the_face_hidden_from_above": 1.0, "widest_opening_from_above_Å": 0.4, "widest_opening_with_one_missing_Å": 1.6, "energy_of_adding_the_first_eV": {"r²SCAN+rVV10": -0.64, "rev-vdW-DF2": -0.21, "optB88-vdW": -0.28, "spread": "0.43 eV (67%)"}}, "SiOCH": {"no_layer": "No layer was built, since by r²SCAN+rVV10 the whole molecule leaves within a second even at 100 °C, and no reaction that was found would leave a lasting product within an hour at 1 kPa and up to 400 °C."}}, "precursor_on_a_full_layer": {"Cu(111)": {"cell": "1.48 nm², with 204 atoms in the slab and its layer, 2×2 k-points and a cutoff of 510 eV", "whole_molecule": {"held_by": "no bond or hydrogen bond, going by distances", "shortest_distances_Å": {"its C to an inhibitor's H": 2.45}, "height_of_its_Ru_above_the_undisturbed_layer's_highest_heavy_atom_Å": 3.4, "bader_charge_of_the_bound_molecule_e": 0.0, "binding_energy_eV": {"r²SCAN+rVV10": -0.63, "rev-vdW-DF2": -0.56, "optB88-vdW": -0.82, "spread": "0.26 eV (41%)"}, "vibrations": "estimated", "desorption": {"log10_rate_constant_per_second": {"r²SCAN+rVV10": [12.0, "at once", "at once"], "rev-vdW-DF2": [12.9, "at once", "at once"], "optB88-vdW": [9.8, 11.5, 12.5], "spread": [3.1, null, null]}}}, "fastest_reaction_by_r²SCAN+rVV10_at_250_C": {"equation": "Ru(EtCp)₂ → C₁₄H₁₇Ru* + H*, by C–H scission", "doubts": ["Some of these results are doubtful; see the notes after them."], "sort": "scission of one of its C–H bonds", "lengths_at_its_top_Å": {"C–H, parting": 1.84}, "barrier_eV": {"r²SCAN+rVV10": 2.7, "rev-vdW-DF2": 2.72, "optB88-vdW": 2.69, "spread": "0.03 eV (1%)"}, "reaction_energy_eV": {"r²SCAN+rVV10": 1.31, "rev-vdW-DF2": 1.56, "optB88-vdW": 1.29, "spread": "0.27 eV (21%)"}, "vibrations": "estimated", "log10_prefactor_per_second_at_250_C": 12.6, "notes_on_the_results": {"doubts": ["By r²SCAN+rVV10 at 250 °C its H could return within a second, so its rate holds only if that H is carried off."]}}, "log10_rate_of_the_fastest_reaction_per_site_per_second": {"r²SCAN+rVV10": [-25.4, -20.9, -17.8], "rev-vdW-DF2": [-26.4, -21.7, -18.5], "optB88-vdW": [-23.0, -19.0, -16.2], "spread": [3.4, 2.7, 2.3]}}}, "precursor_on_a_layer_with_one_molecule_missing": {"Cu(111)": {"cell": "1.48 nm², with 188 atoms in the slab and its layer, 2×2 k-points and a cutoff of 510 eV", "not_searched": ["The products of scission of its Ru–EtCp bond didn't keep their bonds as DFT relaxed them."], "whole_molecule": {"held_by": "no bond or hydrogen bond, going by distances", "shortest_distances_Å": {"its H to an inhibitor's H": 2.13}, "height_of_its_Ru_above_the_undisturbed_layer's_highest_heavy_atom_Å": 0.9, "bader_charge_of_the_bound_molecule_e": 0.0, "binding_energy_eV": {"r²SCAN+rVV10": -0.82, "rev-vdW-DF2": -0.72, "optB88-vdW": -1.02, "spread": "0.30 eV (37%)"}, "vibrations": "estimated", "desorption": {"log10_prefactor_per_second_at_250_C": 18.2, "log10_rate_constant_per_second": {"r²SCAN+rVV10": [9.8, 11.4, 12.5], "rev-vdW-DF2": [11.0, 12.4, "at once"], "optB88-vdW": [7.4, 9.5, 10.9], "spread": [3.6, 2.9, null]}}}, "fastest_reaction_by_r²SCAN+rVV10_at_250_C": {"equation": "Ru(EtCp)₂ → C₁₄H₁₇Ru* + H*, by C–H scission", "doubts": ["Some of these results are doubtful; see the notes after them."], "sort": "scission of one of its C–H bonds", "lengths_at_its_top_Å": {"C–H, parting": 1.74}, "barrier_eV": {"r²SCAN+rVV10": 1.27, "rev-vdW-DF2": 1.25, "optB88-vdW": 1.16, "spread": "0.11 eV (9%)"}, "top_eV": {"r²SCAN+rVV10": 0.45, "rev-vdW-DF2": 0.53, "optB88-vdW": 0.13, "spread": "0.40 eV (89%)"}, "reaction_energy_eV": {"r²SCAN+rVV10": -0.38, "rev-vdW-DF2": -0.04, "optB88-vdW": -0.38, "spread": "0.34 eV (89%)"}, "vibrations": "estimated", "log10_prefactor_per_second_at_250_C": 12.3, "notes_on_the_results": {"doubts": ["By r²SCAN+rVV10 at 250 °C its H could return within a second, so its rate holds only if that H is carried off.", "Its saddle wasn't followed down to the reactants and the products.", "The search moved inhibitors by up to 1.7 Å across the face, and the energies include that. No barrier to those moves was calculated, so the layer may block more than this shows."]}}, "log10_rate_of_the_fastest_reaction_per_site_per_second": {"r²SCAN+rVV10": [-6.4, -5.6, -5.0], "rev-vdW-DF2": [-7.3, -6.4, -5.7], "optB88-vdW": [-2.7, -2.6, -2.5], "spread": [4.6, 3.8, 3.2]}, "other_reactions": [{"equation": "[C₇H₇N]H* + Ru(EtCp)₂ → [C₇H₇N]Ru(EtCp)* + EtCpH, where the inhibitor's group is in square brackets", "r²SCAN+rVV10": {"reaction_energy_with_the_by_product_in_the_gas_eV": 0.08}}]}}, "comparison": {"about": "These are calculated steps on ideal slabs, and no forecast of whether or where a film grows, even where the methods agree. A rule that we built on such steps called 22 of 50 published cases of selective deposition rightly (44%), where always saying “no selectivity” gets 25. What follows comes from the same states as the rates above. The precursor's uptake is how often an empty site gains it for at least a second. Where the bound molecule stays that long, every collision is assumed to count, less any that a calculated saddle before that state turns back. Otherwise it's the collisions times the chance of its likeliest reaction that leaves its central atom there. It has a range where a product can fall back or carry that atom off, or where the whole molecule, if it ignored its neighbours, would fill most sites but leaves within a second, as the further step that uses that state up takes a second or no time. Where r²SCAN+rVV10 has a by-product leave within that second, its calculated exit is the further step, and gives no range. By our own criterion the inhibitor stays where a lone molecule takes the layer's form within 100 s at 100 Pa, and then can't return to the gas within a second. A form that loses an H to a metal, or an acidic one to a bare metallic nitride's N or a metal's adsorbed O (whose hop to the metal is assumed), stays instead unless it's over 0.2 eV uphill in free energy, with that H adsorbed or gone as H₂ at 0.1 Pa, and always where we lack the H's energy. The layer is then taken to be complete, unless heat removes one of its molecules, or takes one over the top of a scission on a metal (other than a β hydrogen's), within a second, which may only thin it, and the precursor then has no rate. Nor has it where a form that wouldn't last crosses such a top, or loses one of two fragments other than H, sooner than it returns to the gas. Otherwise, where no form stays the surface is taken to be clean, though a few molecules may still break there, and where only another form does, whose layer wasn't calculated, the precursor has no rate. A layer is full by our own cut-off on what a further molecule gains, and a missing molecule's site is as it was before the inhibitor came. Further bonds, cross-links and reactions of a molecule's leftover ligands are left out, and only a few sorts of loss were searched. A form that has given off a by-product is assumed not to return, though on a hydroxylated oxide it might, by taking a neighbouring OH's proton.", "the_inhibitor's_fate": {"Cu(111)": {"note": "These leave out its decomposition, which has no calculated rate.", "r²SCAN+rVV10": ["stays unless it decomposes", "stays but may not fill its layer", "stays only if its by-product can't return"], "rev-vdW-DF2": ["doesn't stay", "doesn't stay", "doesn't stay"], "optB88-vdW": ["reacts too slowly to stay", "doesn't stay", "doesn't stay"]}, "SiOCH": {"r²SCAN+rVV10": ["reacts too slowly to stay", "reacts too slowly to stay", "reacts too slowly to stay"], "rev-vdW-DF2": ["reacts too slowly to stay", "reacts too slowly to stay", "reacts too slowly to stay"], "optB88-vdW": ["reacts too slowly to stay", "reacts too slowly to stay", "reacts too slowly to stay"], "HSE06-D3(BJ)": ["reacts too slowly to stay", "reacts too slowly to stay", "reacts too slowly to stay"], "ωB97M-V": ["reacts too slowly to stay", "reacts too slowly to stay", "reacts too slowly to stay"]}}, "log10_of_the_precursor's_uptake_on_Cu(111)_over_that_on_SiOCH": {"without the inhibitor": {"r²SCAN+rVV10": ["16.4 to 22.8", 15.8, 12.6], "rev-vdW-DF2": ["12.1 to 15.0", 11.2, 8.9], "optB88-vdW": ["9.4 to 18.1", 9.8, 7.6], "spread": [7.8, 6.0, 5.0]}}, "at_250_C": {"the inhibitor": "By r²SCAN+rVV10, on Cu(111) the inhibitor stays but may not fill its layer, and on SiOCH it reacts too slowly to stay. On Cu(111) the layer's form lasts only if the H that it loses is carried off. On Cu(111) the full layer's free energy is about 0.4 eV a cell above that of 1 of its 6 molecules, with its by-product at 0.1 Pa, so it may not fill. On Cu(111) no rate is given for the layer's loss by heat or H₂. By rev-vdW-DF2 and optB88-vdW, on Cu(111) it doesn't stay.", "without the inhibitor": "By r²SCAN+rVV10, on Cu(111) the precursor is taken up by reacting (Ru(EtCp)₂ → C₁₄H₁₇Ru* + H*, by C–H scission), at about 10^1 s⁻¹. On Cu(111) that holds only if the H that it loses doesn't return. On SiOCH the precursor is taken up by reacting (O–H* + Ru(EtCp)₂ → O–Ru(EtCp)* + EtCpH), at under 10^-10 s⁻¹. On SiOCH part of that reaction's way has no calculated top, so the rate may be too high. Its calculated uptake is at least tenfold faster on Cu(111) by all 3 methods."}}, "run_times": {"about": "Measured hours of all the calculations that this pair draws on, most of which other records share. A card is a GPU.", "programs": ["dft", "dft", "PET-MAD-S 1.6.0", "dft-python", "simple-dftd3 1.7"], "r²SCAN+rVV10": {"core_hours": 1618.98, "card_hours": 0.04}, "rev-vdW-DF2": {"core_hours": 237.13}, "optB88-vdW": {"core_hours": 216.04}, "HSE06-D3(BJ)": {"core_hours": 14.59, "card_hours": 0.03}, "ωB97M-V": {"core_hours": 41.92, "card_hours": 0.08}, "searches, and other runs": {"core_hours": 614.8, "card_hours": 0.23}}}